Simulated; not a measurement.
{"formula": "W3Ru", "space_group": "Pm-3n", "property": "plasma frequency and Fermi velocity", "method": {"name": "r²SCAN", "program": "The DFT code and BoltzTraP2 26.3.1", "known_error": "In our tests on 28 metals, its plasma frequencies missed the measured ones by 13% in the median and were mostly too high, most of all in the magnets Fe and FeSn, at 1.7 and 2.6 times the measured."}, "notes": ["BoltzTraP2 interpolated the bands from 408 irreducible k-points. The sums over the Fermi surface are at 300 K, without spin–orbit coupling. The plasma frequency is Drude's, unscreened. All electrons are taken to have one mean free path λ, which isn't calculated. Correlations that make electrons heavier are left out."], "structure": {"cell": {"a": 4.98}, "sites": [["W", "6c", 0.25, 0, 0.5], ["Ru", "2a", 0, 0, 0]], "relaxed_in": "r²SCAN", "starting_structure": "a calculated one from the Alexandria database"}, "values": {"plasma_frequency_eV": 4.29, "rms_fermi_velocity_1e5_m_per_s": 3.24, "resistivity_times_mean_free_path_1e-16_ohm_m2": 9.62}, "ground_state": {"method": "r²SCAN", "program": "dft", "energy_above_hull_meV_per_atom": 123, "magnetic_order": "none"}, "notes_on_the_results": {"notes": ["On their own k-mesh, these sums have 1.03 states per eV and atom at the Fermi level."]}, "run_times": {"this_property": ["r²SCAN single point with band energies, 3 runs (8 atoms, 500 k-points): from 10 s (bands at 40 k-points) to 18 s (bands at 168 k-points) on 4 vCPUs (Intel Xeon), summing to 42 s.", "r²SCAN single point with band energies, 4 runs (8 atoms, 500 k-points): from 7 s (bands at 408 k-points) to 14 s (bands at 320 k-points) on 16 vCPUs, summing to 40 s.", "BoltzTraP2, band interpolation and Boltzmann transport, 4 runs (8 atoms): from 5 s (7 bands, 40 irreducible k-points) to 8 s (7 bands, 408 irreducible k-points) on 4 vCPUs (AMD EPYC), summing to 24 s.", "Together these used 15 vCPU-minutes."]}}